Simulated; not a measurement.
{"formula": "CaHf15O31", "space_group": "P1", "property": "band gap", "method": {"name": "HSE06, without phonons or spin–orbit coupling, but for the values that name the coupling", "program": "dft", "known_error": "In our tests on crystals other than halides to which it gave 4 to 6 eV, HSE06 missed 14 measured band gaps by 0.4 eV on average, nearly always too narrow, and 28 edges of absorption by as much, either way."}, "notes": ["Whether the gap is direct is left open, since the calculated cell is nearly 4 copies of a smaller one, whose bands it folds together.", "The change that spin–orbit coupling makes to the gap is from HSE06 made self-consistent with it."], "structure": {"cell": {"a": 7.27, "b": 7.283, "c": 10.2, "alpha": 90.03, "beta": 89.8, "gamma": 87.51}, "sites": [["Ca", "1a", -0.0005, 0.0026, -0.0007], ["Hf", "1a", 0.0052, 0.0204, 0.5069], ["Hf", "1a", 0.0075, 0.475, 0.9989], ["Hf", "1a", 0.0206, 0.4995, 0.5058], ["Hf", "1a", 0.2188, 0.2338, 0.2519], ["Hf", "1a", 0.2217, 0.2328, 0.7524], ["Hf", "1a", 0.2372, 0.7185, 0.7538], ["Hf", "1a", 0.255, 0.7151, 0.2758], ["Hf", "1a", 0.4973, 0.5259, 0.0047], ["Hf", "1a", 0.5109, 0.5198, 0.5117], ["Hf", "1a", 0.5191, 0.008, 0.0076], ["Hf", "1a", 0.524, 0.0088, 0.5067], ["Hf", "1a", 0.7192, 0.7446, 0.7619], ["Hf", "1a", 0.7242, 0.7399, 0.2583], ["Hf", "1a", 0.7373, 0.2188, 0.7578], ["Hf", "1a", 0.7391, 0.2208, 0.2561], ["O", "1a", 0.0941, 0.7659, 0.5707], ["O", "1a", 0.1521, 0.9706, 0.3216], ["O", "1a", 0.1621, 0.972, 0.8036], ["O", "1a", 0.2259, 0.5037, 0.1301], ["O", "1a", 0.255, 0.4676, 0.6314], ["O", "1a", 0.2693, 0.4821, 0.8844], ["O", "1a", 0.2709, 0.0934, 0.5684], ["O", "1a", 0.2745, 0.0843, 0.084], ["O", "1a", 0.2815, 0.4808, 0.3847], ["O", "1a", 0.4616, 0.7498, 0.1364], ["O", "1a", 0.4693, 0.166, 0.8315], ["O", "1a", 0.4713, 0.1558, 0.3305], ["O", "1a", 0.4721, 0.7565, 0.635], ["O", "1a", 0.4765, 0.7752, 0.8856], ["O", "1a", 0.4876, 0.7741, 0.3874], ["O", "1a", 0.5791, 0.2832, 0.0836], ["O", "1a", 0.5883, 0.2703, 0.5816], ["O", "1a", 0.6588, 0.4747, 0.3324], ["O", "1a", 0.6607, 0.4768, 0.834], ["O", "1a", 0.7369, 0.9712, 0.1383], ["O", "1a", 0.7539, 0.9857, 0.8755], ["O", "1a", 0.7603, 0.9678, 0.6307], ["O", "1a", 0.7746, 0.5884, 0.5826], ["O", "1a", 0.776, 0.9866, 0.383], ["O", "1a", 0.7816, 0.6083, 0.0771], ["O", "1a", 0.9617, 0.2656, 0.1339], ["O", "1a", 0.9654, 0.2572, 0.6275], ["O", "1a", 0.9744, 0.6718, 0.8435], ["O", "1a", 0.9781, 0.6579, 0.3238], ["O", "1a", 0.9816, 0.2704, 0.872], ["O", "1a", 0.9896, 0.2719, 0.3807]], "relaxed_in": "r²SCAN", "starting_structure": "a calculated one from the Open Quantum Materials Database"}, "values": {"band_gap_eV": 5.11, "gap_type": null, "least_direct_gap_eV": null, "band_gap_with_spin_orbit_eV": 5.1}, "ground_state": {"method": "r²SCAN", "program": "dft", "energy_above_hull_meV_per_atom": 60, "band_gap_eV": 4.04, "band_gap_with_spin_orbit_eV": 4.04, "magnetic_order": "none"}, "run_times": {"this_property": ["HSE06 single point with band energies (47 atoms, 12 k-points, bands at 7 k-points): 77 s on 32 vCPUs (Intel Xeon).", "HSE06 single point (47 atoms, 8 k-points): 56 s on 16 vCPUs (Intel Xeon).", "HSE06+SOC single point (47 atoms, 8 k-points): 6.4 min on 32 vCPUs (Intel Xeon).", "Together these used 4.4 vCPU-hours."]}}